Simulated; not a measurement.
{"formula": "Sc3Pd4In2", "space_group": "P-3m1", "property": "electric field gradients and quadrupole couplings", "method": {"name": "r²SCAN", "program": "our DFT code", "known_error": "In our tests on 74 crystals, 83 quadrupole couplings of various elements lay typically 10% from the measured ones, and within 25% four times in five, though small ones can be far off."}, "notes": ["The gradients are for atoms at rest. Vzz is the tensor's principal value of largest size. A coupling is the size of eQVzz/h, for the isotope's tabulated quadrupole moment Q (Stone, IAEA, INDC(NDS)-0833, 2021). A site's number counts its element's sites in the structure's order.", "Spin–orbit coupling is left out, which can move the gradients at and beside In. In our tests it moved some heavy elements' by next to nothing, and Bi's in Bi₂Se₃ by over half."], "caution": "Some of these results are doubtful; see the notes after them.", "values": {"sites": {"Sc1": {"Vzz_1e21_V_per_m2": 1.69, "asymmetry": 0.0, "isotope": "45Sc", "quadrupole_coupling_size_MHz": 9.01, "highest_NQR_line_MHz": 1.93}, "Sc2": {"Vzz_1e21_V_per_m2": -0.12, "asymmetry": 0.0, "isotope": "45Sc", "quadrupole_coupling_size_MHz": 0.659, "highest_NQR_line_MHz": 0.141}, "Pd1": {"Vzz_1e21_V_per_m2": -5.15, "asymmetry": 0.0, "isotope": "105Pd", "quadrupole_coupling_size_MHz": 82.2, "highest_NQR_line_MHz": 24.7}, "Pd2": {"Vzz_1e21_V_per_m2": 0.9, "asymmetry": 0.0, "isotope": "105Pd", "quadrupole_coupling_size_MHz": 14.4, "highest_NQR_line_MHz": 4.32}, "In": {"Vzz_1e21_V_per_m2": -2.31, "asymmetry": 0.0, "Vzz_axis": "along c (towards a neighbouring Pd)", "isotope": "115In", "quadrupole_coupling_size_MHz": 43.0, "highest_NQR_line_MHz": 7.17}}}, "structure": {"cell": {"a": 4.622, "c": 8.762}, "sites": [["Sc", "1a", 0, 0, 0], ["Sc", "2d", "1/3", "2/3", 0.4107], ["Pd", "2c", 0, 0, 0.3384], ["Pd", "2d", "1/3", "2/3", 0.0966], ["In", "2d", "1/3", "2/3", 0.7796]], "relaxed_in": "r²SCAN", "starting_structure": "a calculated one from the Alexandria database"}, "ground_state": {"method": "r²SCAN", "program": "our DFT code", "energy_above_hull_meV_per_atom": 61, "magnetic_order": "none"}, "notes_on_the_results": {"notes": ["By Löwdin's projections, In's p orbital along the axis of Vzz holds 0.93 electrons, and the two across it 0.89 each on average. These counts move charge from anions to cations, so they compare only between sites with like neighbours, and to about 0.03 electron. In our tests an imbalance of under 0.2 electron followed the gradient poorly.", "The gradient at Pd1 and Pd2 is what is left of large parts that cancel. In our repeats of gradients over 0.3 × 10²¹ V/m² that passed our other checks, our DFT code's and VASP's sizes differed by over a quarter at 3 of 36 sites of Pd and 12 of 55 of Pt.", "At Sc1, Sc2, Pd1 and Pd2, a coarser mesh of k-points may change the gradient by up to a quarter, or by 0.04 × 10²¹ V/m² where it is small."]}, "run_times": {"this_property": ["Our DFT code, r²SCAN single point with electric field gradients, 2 runs (9 atoms): 14 s (1,536 k-points) and 20 s (3,000 k-points) on 16 vCPUs (Intel Xeon).", "Our DFT code, r²SCAN single point (9 atoms, 648 k-points): 13 s on 4 vCPUs (AMD EPYC).", "Together these used 9.9 vCPU-minutes."]}}